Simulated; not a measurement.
{"material": "α-FeSi₂ on 3C-SiC(110)", "family": "contacts to silicon carbide", "design": {"semiconductor": "3C-SiC", "face": "(110)", "contact": "alpha-FeSi2"}, "name": "α-FeSi₂ on 3C-SiC(110)", "semiconductor": "3C-SiC", "semiconductor_face": "(110)", "contact": "alpha-FeSi2", "contact_structure": "tetragonal", "contact_space_group": "P4/mmm", "spin": "none, so any magnetic order is left out", "terminating_element": null, "segregated_element": null, "method": "Periodic cells of alternating semiconductor and contact, each with two interfaces and its own orientation of the contact, which takes the strain. The learned potential PET-MAD chose each cell's endings and arrangement. Our DFT code then relaxed all but the semiconductor's middle in r²SCAN (PAW, 480 eV). A barrier joins r²SCAN's Fermi level to the bulk's HSE06 band edges through the electrostatic potential in that middle, with spin–orbit coupling in the valence edge. It and the interface energy are means of the cell's two interfaces. The interface energy is against the bulk semiconductor and the strained contact, whose strain energy is the learned potential's, at the chemical potentials given, which are in the middle of any range that is left free, and against the pure element for any added atoms. That with no reservoir has each cell at the potentials that favour it least, of those that the two crystals allow. A relaxation has settled once its forces are under 0.12 eV/Å and the next step promises under 0.03 eV, or once they are under 0.35 eV/Å and two steps have gained under 0.03 eV.", "check_against_measurements": {"summary": "This method failed its comparison with measurements on such contacts. Against 8 published barriers of cleanly laid or reacted contacts on bare 6H-SiC, it was 0.39 eV off (root mean square), and 0.18 eV too high on average. Seven more, on oxygen-covered 3C-SiC, were 0.71 eV too low. Over all 15, the difference between two contacts was 0.51 eV off, which is worse than the 0.41 eV of predicting none, and had the right sign in only 12 of 23 pairs that differ by 0.2 eV or more. Most compounds, and interface energies, are unchecked. The calculated gaps are 0.11 to 0.14 eV under the measured ones in Hara's thesis (Kyoto University). So these values are this method's, and aren't known to be a real contact's.", "properties": {}}, "notes": ["every interface is clean and at 0 K; the search lets the outer 3 to 4 Å of each crystal mix, which for a reactive metal can take up most or all of the contact, as that may be only 11 Å thick", "the search is short and can miss the lowest arrangement, and the barriers have no image lowering or band bending", "the k-mesh is shifted to leave out the zone's centre, so states at a band's very edge aren't sampled; a negative barrier means that the Fermi level lies in the band, and its size is rough", "VASP supplied the band edges' small steps from the k-mesh to the true extrema, and the spin–orbit shift"], "caution": "Some of these results are doubtful; see the notes after them.", "electron_barrier_eV": 0.44, "hole_barrier_eV": 1.79, "hse06_band_gap_eV": 2.22, "interface_energy_J_per_m2": 2.62, "interface_energy_with_no_reservoir_J_per_m2": 2.79, "values_are": "means over the cells", "cells_without_a_result": 0, "barrier_standard_error_eV": 0.27, "barrier_standard_error_is": "from these cells' scatter", "chemical_potentials_against_the_elements_eV": {"Si": -0.16, "C": -0.55, "Fe": -0.32}, "cells": [{"contact_face": "(001)", "contact_strains_percent": [-0.7, -6.3], "area_angstrom2": 40.2, "formula": "C43Fe18Si77", "electron_barrier_eV": 0.17, "hole_barrier_eV": 2.05, "interface_energy_J_per_m2": 1.92, "rough_electron_barriers_at_the_semiconductors_upper_and_lower_faces_from_the_field_in_its_middle_eV": [-0.19, 0.53], "k_mesh": [6, 4, 1], "largest_force_eV_per_angstrom": 0.089, "relaxation_settled": true, "thickest_mixed_layer_angstrom": 0.0, "contact_atoms": 53, "contact_atoms_over_3.6_angstrom_from_the_semiconductors": 36, "structure_from_the_learned_potential": {"lattice_angstrom": [[3.079, 4.354, 0.0], [-6.157, 4.354, 0.0], [0.833, -3.257, 37.081]], "species": ["Si", "Si", "Si", "Si", "Si", "Si", "Fe", "Fe", "Fe", "Fe", "Fe", "Fe", "Si", "Si", "Si", "Si", "C", "Si", "Si", "C", "C", "C", "Si", "Si", "Si", "C", "Si", "Si", "C", "C", "C", "C", "C", "Si", "Si", "Si", "Si", "C", "Si", "C", "Si", "C", "Si", "C", "Si", "C", "Si", "C", "Si", "C", "Si", "C", "Si", "C", "Si", "C", "Si", "C", "Si", "C", "Si", "C", "Si", "C", "Si", "C", "Si", "C", "Si", "C", "Si", "C", "Si", "C", "Si", "C", "Si", "C", "Si", "C", "Si", "C", "Si", "C", "Si", "Si", "Si", "C", "C", "C", "C", "C", "Si", "C", "Si", "Si", "Si", "Si", "Si", "C", "C", "C", "Si", "Si", "Si", "Si", "Si", "Si", "Fe", "Fe", "Fe", "Fe", "Fe", "Fe", "Si", "Si", "Si", "Si", "Si", "Si", "Si", "Si", "Si", "Si", "Si", "Si", "Fe", "Fe", "Fe", "Fe", "Fe", "Fe", "Si", "Si", "Si", "Si", "Si", "Si"], "cartesian_positions_angstrom": [[-1.336, 6.084, -14.762], [-0.826, 2.48, -14.747], [-4.924, 5.406, -14.748], [-3.413, 7.558, -14.744], [-2.86, 3.918, -14.743], [0.728, 4.645, -14.723], [-0.531, 0.693, -13.416], [-2.642, 2.083, -13.405], [-4.682, 3.565, -13.372], [-3.132, 5.752, -13.364], [-1.056, 4.271, -13.318], [0.939, 2.881, -13.256], [-2.879, 3.796, -12.063], [-3.419, 7.655, -11.973], [-4.884, 5.456, -11.931], [-1.341, 6.04, -11.899], [-0.172, 3.464, -11.68], [-1.222, 1.922, -11.647], [0.018, 4.372, -10.066], [-1.484, 5.537, -10.034], [-4.683, 5.34, -10.03], [-1.534, 1.092, -9.977], [-3.034, 4.434, -9.911], [3.007, 4.277, -9.886], [1.498, 2.147, -8.51], [0.001, 3.278, -8.51], [-1.512, 6.562, -8.478], [-1.528, 2.19, -8.468], [-3.052, 3.29, -8.445], [-3.105, 7.555, -8.408], [-4.636, 5.427, -6.949], [-1.525, 5.453, -6.944], [-1.536, 1.092, -6.932], [0.006, 4.355, -6.943], [-3.071, 4.372, -6.911], [-0.014, -0.017, -6.903], [-1.534, 6.531, -5.387], [-3.076, 3.27, -5.388], [-4.625, 6.525, -5.394], [-3.082, 7.608, -5.379], [-1.538, 2.178, -5.387], [0.0, 3.267, -5.401], [-3.079, 4.354, -3.848], [-1.539, 5.442, -3.848], [-6.157, 4.354, -3.848], [-4.618, 5.442, -3.848], [0.0, 4.354, -3.848], [-1.539, 1.088, -3.848], [-1.539, 6.531, -2.309], [-3.079, 3.265, -2.309], [-4.618, 6.531, -2.309], [-3.079, 7.619, -2.309], [-1.539, 2.177, -2.309], [0.0, 3.265, -2.309], [-3.079, 4.354, -0.77], [-1.539, 5.442, -0.77], [-6.157, 4.354, -0.77], [-4.618, 5.442, -0.77], [0.0, 4.354, -0.77], [-1.539, 1.088, -0.77], [-1.539, 6.531, 0.77], [-3.079, 3.265, 0.77], [-4.618, 6.531, 0.77], [-3.079, 7.619, 0.77], [-1.539, 2.177, 0.77], [0.0, 3.265, 0.77], [-3.079, 4.354, 2.309], [-1.539, 5.442, 2.309], [-6.157, 4.354, 2.309], [-4.618, 5.442, 2.309], [0.0, 4.354, 2.309], [-1.539, 1.088, 2.309], [-1.539, 6.531, 3.848], [-3.079, 3.265, 3.848], [-4.618, 6.531, 3.848], [-3.079, 7.619, 3.848], [-1.539, 2.177, 3.848], [0.0, 3.265, 3.848], [-3.072, 4.36, 5.383], [-1.533, 5.447, 5.396], [-6.157, 4.35, 5.388], [-4.618, 5.44, 5.385], [-0.007, 4.342, 5.398], [-1.546, 1.074, 5.382], [1.536, 2.176, 6.911], [-1.558, 2.149, 6.909], [-1.517, 6.551, 6.919], [-3.059, 3.285, 6.938], [-3.075, 7.614, 6.946], [-0.023, 3.235, 6.958], [1.493, 5.361, 8.42], [-4.61, 5.428, 8.435], [-3.034, 4.413, 8.46], [-1.497, 5.487, 8.482], [-0.004, 0.002, 8.485], [-0.042, 4.292, 8.528], [-1.644, 2.076, 9.899], [-4.608, 6.509, 9.925], [-1.469, 6.676, 9.929], [-2.98, 3.402, 10.007], [-3.084, 7.64, 10.042], [-0.076, 3.086, 10.051], [-2.666, 4.135, 11.863], [-3.078, 7.96, 11.941], [1.106, 5.186, 11.946], [-0.367, 3.009, 11.96], [-4.577, 5.713, 12.057], [-1.099, 6.332, 12.12], [-0.231, 1.086, 13.394], [1.32, 3.265, 13.395], [-4.376, 3.914, 13.4], [-0.773, 4.646, 13.448], [-2.302, 2.506, 13.456], [-2.841, 6.103, 13.481], [1.037, 5.04, 14.828], [-4.624, 5.766, 14.836], [-3.068, 7.951, 14.836], [-1.019, 6.482, 14.848], [-0.495, 2.858, 14.846], [-2.569, 4.306, 14.851], [-1.02, 6.479, 17.178], [1.035, 5.028, 17.168], [-3.07, 7.931, 17.171], [-2.559, 4.301, 17.179], [-0.504, 2.852, 17.175], [-4.611, 5.753, 17.172], [-0.762, 4.666, 18.585], [1.29, 3.215, 18.583], [-2.816, 6.118, 18.589], [-2.303, 2.488, 18.586], [-0.249, 1.037, 18.579], [-4.355, 3.942, 18.586], [-1.018, 6.484, 19.995], [1.033, 5.029, 19.996], [-3.07, 7.936, 19.998], [-2.559, 4.304, 19.998], [-0.508, 2.852, 19.99], [-4.613, 5.754, 20.008]]}, "structure_relaxed_in_r2scan": {"lattice_angstrom": [[3.079, 4.354, 0.0], [-6.157, 4.354, 0.0], [0.832, -3.25, 37.148]], "species": ["Si", "Si", "Si", "Si", "Si", "Si", "Fe", "Fe", "Fe", "Fe", "Fe", "Fe", "Si", "Si", "Si", "Si", "C", "Si", "Si", "C", "C", "C", "Si", "Si", "Si", "C", "Si", "Si", "C", "C", "C", "C", "C", "Si", "Si", "Si", "Si", "C", "Si", "C", "Si", "C", "Si", "C", "Si", "C", "Si", "C", "Si", "C", "Si", "C", "Si", "C", "Si", "C", "Si", "C", "Si", "C", "Si", "C", "Si", "C", "Si", "C", "Si", "C", "Si", "C", "Si", "C", "Si", "C", "Si", "C", "Si", "C", "Si", "C", "Si", "C", "Si", "C", "Si", "Si", "Si", "C", "C", "C", "C", "C", "Si", "C", "Si", "Si", "Si", "Si", "Si", "C", "C", "C", "Si", "Si", "Si", "Si", "Si", "Si", "Fe", "Fe", "Fe", "Fe", "Fe", "Fe", "Si", "Si", "Si", "Si", "Si", "Si", "Si", "Si", "Si", "Si", "Si", "Si", "Fe", "Fe", "Fe", "Fe", "Fe", "Fe", "Si", "Si", "Si", "Si", "Si", "Si"], "cartesian_positions_angstrom": [[-1.332, 6.082, -14.758], [-0.82, 2.482, -14.734], [-4.929, 5.421, -14.737], [-3.415, 7.569, -14.74], [-2.856, 3.913, -14.742], [0.729, 4.651, -14.722], [-0.522, 0.686, -13.416], [-2.643, 2.094, -13.417], [-4.676, 3.562, -13.368], [-3.129, 5.756, -13.359], [-1.074, 4.277, -13.339], [0.96, 2.881, -13.273], [-2.873, 3.794, -12.065], [-3.41, 7.656, -11.98], [-4.895, 5.47, -11.936], [-1.328, 6.032, -11.908], [-0.19, 3.459, -11.684], [-1.224, 1.91, -11.65], [0.014, 4.367, -10.069], [-1.484, 5.541, -10.032], [-4.682, 5.338, -10.03], [-1.537, 1.086, -9.97], [-3.031, 4.431, -9.912], [3.005, 4.269, -9.888], [1.497, 2.148, -8.511], [-0.001, 3.274, -8.503], [-1.511, 6.568, -8.48], [-1.53, 2.188, -8.471], [-3.049, 3.291, -8.434], [-3.106, 7.555, -8.4], [-4.636, 5.427, -6.944], [-1.524, 5.456, -6.94], [-1.537, 1.092, -6.926], [0.006, 4.356, -6.947], [-3.069, 4.375, -6.913], [-0.015, -0.017, -6.904], [-1.533, 6.534, -5.392], [-3.075, 3.273, -5.382], [-4.625, 6.526, -5.398], [-3.082, 7.609, -5.372], [-1.538, 2.179, -5.391], [0.0, 3.268, -5.396], [-3.079, 4.354, -3.848], [-1.539, 5.442, -3.848], [-6.157, 4.354, -3.848], [-4.618, 5.442, -3.848], [0.0, 4.354, -3.848], [-1.539, 1.088, -3.848], [-1.539, 6.531, -2.309], [-3.079, 3.265, -2.309], [-4.618, 6.531, -2.309], [-3.079, 7.619, -2.309], [-1.539, 2.177, -2.309], [0.0, 3.265, -2.309], [-3.079, 4.354, -0.77], [-1.539, 5.442, -0.77], [-6.157, 4.354, -0.77], [-4.618, 5.442, -0.77], [0.0, 4.354, -0.77], [-1.539, 1.088, -0.77], [-1.539, 6.531, 0.77], [-3.079, 3.265, 0.77], [-4.618, 6.531, 0.77], [-3.079, 7.619, 0.77], [-1.539, 2.177, 0.77], [0.0, 3.265, 0.77], [-3.079, 4.354, 2.309], [-1.539, 5.442, 2.309], [-6.157, 4.354, 2.309], [-4.618, 5.442, 2.309], [0.0, 4.354, 2.309], [-1.539, 1.088, 2.309], [-1.539, 6.531, 3.848], [-3.079, 3.265, 3.848], [-4.618, 6.531, 3.848], [-3.079, 7.619, 3.848], [-1.539, 2.177, 3.848], [0.0, 3.265, 3.848], [-3.073, 4.362, 5.382], [-1.533, 5.45, 5.394], [-6.156, 4.351, 5.389], [-4.618, 5.443, 5.383], [-0.008, 4.343, 5.396], [-1.546, 1.074, 5.378], [1.536, 2.178, 6.912], [-1.56, 2.151, 6.905], [-1.517, 6.556, 6.919], [-3.06, 3.288, 6.93], [-3.075, 7.617, 6.944], [-0.024, 3.236, 6.95], [1.49, 5.362, 8.406], [-4.609, 5.43, 8.427], [-3.034, 4.416, 8.457], [-1.497, 5.489, 8.472], [-0.006, 0.009, 8.484], [-0.047, 4.294, 8.522], [-1.645, 2.064, 9.9], [-4.612, 6.507, 9.932], [-1.47, 6.682, 9.93], [-2.978, 3.396, 9.988], [-3.09, 7.646, 10.036], [-0.084, 3.085, 10.043], [-2.677, 4.116, 11.863], [-3.068, 7.977, 11.938], [1.106, 5.198, 11.958], [-0.384, 3.048, 11.969], [-4.571, 5.717, 12.067], [-1.107, 6.301, 12.123], [-0.225, 1.09, 13.4], [1.33, 3.274, 13.368], [-4.373, 3.913, 13.39], [-0.761, 4.652, 13.514], [-2.302, 2.502, 13.468], [-2.836, 6.099, 13.503], [1.044, 5.04, 14.857], [-4.624, 5.762, 14.851], [-3.068, 7.947, 14.851], [-1.012, 6.491, 14.877], [-0.494, 2.853, 14.867], [-2.566, 4.295, 14.874], [-1.017, 6.483, 17.212], [1.037, 5.033, 17.203], [-3.069, 7.936, 17.199], [-2.559, 4.303, 17.209], [-0.502, 2.856, 17.206], [-4.608, 5.758, 17.201], [-0.76, 4.668, 18.629], [1.293, 3.218, 18.617], [-2.812, 6.121, 18.616], [-2.301, 2.491, 18.631], [-0.246, 1.041, 18.608], [-4.352, 3.944, 18.62], [-1.017, 6.489, 20.06], [1.04, 5.03, 20.056], [-3.069, 7.936, 20.06], [-2.559, 4.309, 20.058], [-0.503, 2.848, 20.052], [-4.609, 5.757, 20.064]]}}, {"contact_face": "(100)", "contact_strains_percent": [1.9, -4.0], "area_angstrom2": 67.0, "formula": "C65Fe33Si116", "electron_barrier_eV": 0.7, "hole_barrier_eV": 1.52, "interface_energy_J_per_m2": 3.31, "k_mesh": [4, 4, 1], "largest_force_eV_per_angstrom": 0.124, "relaxation_settled": true, "thickest_mixed_layer_angstrom": 0.0, "contact_atoms": 83, "contact_atoms_over_3.6_angstrom_from_the_semiconductors": 50, "structure_from_the_learned_potential": {"lattice_angstrom": [[-6.157, 4.354, 0.0], [-3.079, -8.707, 0.0], [-2.326, 1.502, 35.315]], "species": ["Fe", "Fe", "Fe", "Fe", "Fe", "Si", "Si", "Si", "Si", "Si", "Si", "Si", "Si", "Si", "Si", "Fe", "Fe", "Fe", "Fe", "Fe", "Si", "Fe", "C", "Si", "C", "C", "Si", "C", "Si", "Si", "Si", "C", "Si", "Si", "C", "Si", "C", "Si", "C", "C", "C", "Si", "C", "C", "C", "C", "Si", "Si", "Si", "Si", "Si", "C", "Si", "C", "Si", "C", "Si", "C", "Si", "C", "Si", "C", "Si", "C", "Si", "C", "Si", "C", "Si", "C", "Si", "C", "Si", "C", "Si", "C", "Si", "C", "Si", "C", "Si", "C", "Si", "C", "Si", "C", "Si", "C", "Si", "C", "Si", "C", "Si", "C", "Si", "C", "Si", "C", "Si", "C", "Si", "C", "Si", "C", "Si", "C", "Si", "C", "Si", "C", "Si", "C", "Si", "C", "Si", "C", "Si", "C", "Si", "C", "Si", "C", "Si", "C", "Si", "C", "Si", "C", "Si", "C", "Si", "C", "C", "Si", "C", "Si", "Si", "C", "Si", "Si", "C", "C", "Si", "Si", "C", "Si", "C", "C", "C", "Si", "C", "Si", "Fe", "Fe", "Fe", "Fe", "Fe", "Fe", "Fe", "Si", "Si", "Si", "Si", "Si", "Si", "Si", "Si", "Si", "Si", "Fe", "Fe", "Fe", "Fe", "Fe", "Si", "Si", "Si", "Si", "Si", "Si", "Si", "Si", "Si", "Si", "Fe", "Fe", "Fe", "Fe", "Fe", "Si", "Si", "Si", "Si", "Si", "Si", "Si", "Si", "Si", "Si", "Fe", "Fe", "Fe", "Fe", "Fe", "Si", "Si", "Si", "Si", "Si", "Si", "Si", "Si", "Si", "Si"], "cartesian_positions_angstrom": [[-5.723, -1.097, -14.559], [-5.107, -3.743, -14.527], [-0.835, -0.236, -14.494], [-4.485, -6.32, -14.484], [-6.318, 1.556, -14.482], [-3.444, -4.696, -13.172], [-7.34, -0.03, -13.172], [-6.677, -2.828, -13.159], [-4.165, -2.059, -13.142], [-2.866, -7.488, -13.115], [-1.831, -1.82, -13.111], [-2.5, 0.942, -13.068], [-4.79, 0.523, -13.01], [-6.084, -5.338, -12.85], [-5.396, 3.116, -12.835], [-5.906, -1.168, -11.928], [-4.978, -3.714, -11.838], [-1.088, -0.187, -11.78], [-4.126, -6.315, -11.728], [-6.448, 1.482, -11.714], [-7.912, -1.97, -11.185], [-3.006, -2.143, -11.105], [-4.59, -7.585, -10.114], [-3.115, 0.045, -10.124], [-1.582, -3.281, -10.062], [-4.71, 1.067, -10.052], [-3.104, -4.481, -10.025], [-4.487, -3.217, -9.99], [-6.12, -4.22, -9.976], [-6.176, -0.068, -9.964], [-9.214, -4.337, -9.894], [-7.705, -3.276, -9.873], [-4.623, 2.165, -8.555], [-4.606, -6.556, -8.537], [-6.139, -5.444, -8.548], [-1.554, -2.18, -8.513], [-3.075, -1.052, -8.506], [-4.608, -2.138, -8.477], [-6.16, 3.234, -8.446], [-3.081, -5.473, -8.422], [-6.178, -1.106, -8.403], [-7.699, -2.183, -8.367], [-4.616, -7.619, -6.956], [-4.61, 1.106, -6.954], [-4.618, -3.257, -6.941], [-1.55, -3.256, -6.941], [-6.146, -4.366, -6.945], [-3.078, 0.016, -6.948], [-3.084, -4.348, -6.921], [-3.086, -8.726, -6.913], [-6.155, 0.022, -6.913], [-7.696, -3.297, -6.882], [-4.62, -2.173, -5.393], [-6.15, -5.446, -5.4], [-4.615, 2.176, -5.399], [-6.158, -1.082, -5.382], [-1.547, -2.177, -5.393], [-3.077, -5.443, -5.386], [-4.614, -6.535, -5.401], [-3.081, -1.082, -5.401], [-7.693, -2.177, -5.372], [-6.162, 3.257, -5.379], [-3.079, 0.0, -3.848], [-4.618, -3.265, -3.848], [-6.157, -4.354, -3.848], [-4.618, 1.088, -3.848], [0.0, 0.0, -3.848], [-1.539, -3.265, -3.848], [-3.079, -4.354, -3.848], [-1.539, 1.088, -3.848], [-6.157, 0.0, -3.848], [-7.696, -3.265, -3.848], [-4.618, -6.531, -2.309], [-3.079, -1.088, -2.309], [-4.618, -2.177, -2.309], [-6.157, -5.442, -2.309], [-7.696, -2.177, -2.309], [-6.157, 3.265, -2.309], [-1.539, -2.177, -2.309], [-3.079, -5.442, -2.309], [-4.618, 2.177, -2.309], [-6.157, -1.088, -2.309], [-3.079, -4.354, -0.77], [-1.539, 1.088, -0.77], [-3.079, 0.0, -0.77], [-4.618, -3.265, -0.77], [-6.157, 0.0, -0.77], [-7.696, -3.265, -0.77], [0.0, 0.0, -0.77], [-1.539, -3.265, -0.77], [-6.157, -4.354, -0.77], [-4.618, 1.088, -0.77], [-1.539, -2.177, 0.77], [-3.079, -5.442, 0.77], [-4.618, -6.531, 0.77], [-3.079, -1.088, 0.77], [-4.618, 2.177, 0.77], [-6.157, -1.088, 0.77], [-7.696, -2.177, 0.77], [-6.157, 3.265, 0.77], [-4.618, -2.177, 0.77], [-6.157, -5.442, 0.77], [0.0, 0.0, 2.309], [-1.539, -3.265, 2.309], [-3.079, -4.354, 2.309], [-1.539, 1.088, 2.309], [-6.157, -4.354, 2.309], [-4.618, 1.088, 2.309], [-6.157, 0.0, 2.309], [-7.696, -3.265, 2.309], [-3.079, 0.0, 2.309], [-4.618, -3.265, 2.309], [-7.696, -2.177, 3.848], [-6.157, 3.265, 3.848], [-1.539, -2.177, 3.848], [-3.079, -5.442, 3.848], [-4.618, -2.177, 3.848], [-6.157, -5.442, 3.848], [-4.618, 2.177, 3.848], [-6.157, -1.088, 3.848], [-4.618, -6.531, 3.848], [-3.079, -1.088, 3.848], [-6.161, -0.0, 5.412], [-7.697, -3.26, 5.418], [0.015, -0.006, 5.418], [-1.542, -3.274, 5.396], [-3.082, 0.034, 5.338], [-4.627, -3.28, 5.368], [-6.159, -4.358, 5.372], [-4.628, 1.097, 5.382], [-3.083, -4.362, 5.399], [-1.516, 1.093, 5.4], [-3.124, -1.104, 6.773], [-1.581, -2.124, 6.874], [-6.135, -5.468, 6.88], [-4.64, -2.178, 6.896], [-4.572, 2.141, 6.959], [-6.18, -1.082, 6.955], [-4.607, -6.536, 6.987], [-7.688, -2.186, 7.005], [-3.054, -5.416, 6.994], [-6.146, 3.214, 7.004], [-6.085, -4.314, 8.324], [-3.039, -0.122, 8.317], [-4.629, -3.215, 8.435], [-3.081, -4.196, 8.437], [-1.607, 1.059, 8.46], [-4.531, 1.018, 8.487], [-7.692, -3.318, 8.522], [-3.125, -8.67, 8.549], [-1.744, -2.725, 8.628], [-5.948, -0.314, 8.69], [-6.103, 2.116, 9.12], [-4.904, -1.927, 9.985], [-2.312, -1.44, 10.081], [-1.642, -3.918, 10.085], [-3.08, 1.292, 10.089], [-7.223, -4.768, 10.121], [-7.541, -2.251, 10.134], [-5.293, -5.728, 11.201], [-2.945, -5.444, 11.241], [-5.945, -3.294, 11.336], [-3.986, -0.371, 11.328], [-3.416, -2.94, 11.338], [-6.372, -0.752, 11.381], [-4.742, 2.23, 11.374], [-1.527, 0.282, 11.39], [-6.969, 1.986, 11.497], [-8.553, -3.669, 11.54], [-3.136, 1.282, 12.781], [-1.914, -3.967, 12.791], [-6.825, -4.816, 12.798], [-2.454, -1.339, 12.824], [-7.455, -2.184, 12.857], [-4.127, -0.322, 14.082], [-4.75, 2.293, 14.1], [-3.525, -2.926, 14.087], [-8.453, -3.794, 14.141], [-2.924, -5.533, 14.116], [-6.413, -0.61, 14.108], [-0.871, -2.373, 14.13], [-5.815, -3.215, 14.095], [-1.502, 0.275, 14.116], [-5.2, -5.837, 14.078], [-1.895, -3.947, 15.47], [-2.512, -1.335, 15.474], [-7.432, -2.203, 15.487], [-3.128, 1.278, 15.463], [-6.813, -4.822, 15.469], [-4.141, -0.314, 16.802], [-4.756, 2.293, 16.806], [-3.524, -2.924, 16.805], [-8.449, -3.803, 16.815], [-2.909, -5.542, 16.809], [-6.425, -0.611, 16.813], [-0.884, -2.348, 16.815], [-5.806, -3.226, 16.804], [-1.5, 0.263, 16.81], [-5.192, -5.84, 16.805], [-1.897, -3.944, 18.129], [-2.509, -1.323, 18.148], [-7.433, -2.216, 18.14], [-3.129, 1.277, 18.142], [-6.818, -4.826, 18.144], [-4.147, -0.318, 19.51], [-4.759, 2.299, 19.522], [-3.514, -2.909, 19.497], [-8.451, -3.812, 19.518], [-2.91, -5.553, 19.493], [-6.426, -0.626, 19.504], [-0.885, -2.337, 19.519], [-5.799, -3.236, 19.493], [-1.5, 0.276, 19.533], [-5.201, -5.846, 19.519]]}, "structure_relaxed_in_r2scan": {"lattice_angstrom": [[-6.157, 4.354, 0.0], [-3.079, -8.707, 0.0], [-2.293, 1.455, 35.37]], "species": ["Fe", "Fe", "Fe", "Fe", "Fe", "Si", "Si", "Si", "Si", "Si", "Si", "Si", "Si", "Si", "Si", "Fe", "Fe", "Fe", "Fe", "Fe", "Si", "Fe", "C", "Si", "C", "C", "Si", "C", "Si", "Si", "Si", "C", "Si", "Si", "C", "Si", "C", "Si", "C", "C", "C", "Si", "C", "C", "C", "C", "Si", "Si", "Si", "Si", "Si", "C", "Si", "C", "Si", "C", "Si", "C", "Si", "C", "Si", "C", "Si", "C", "Si", "C", "Si", "C", "Si", "C", "Si", "C", "Si", "C", "Si", "C", "Si", "C", "Si", "C", "Si", "C", "Si", "C", "Si", "C", "Si", "C", "Si", "C", "Si", "C", "Si", "C", "Si", "C", "Si", "C", "Si", "C", "Si", "C", "Si", "C", "Si", "C", "Si", "C", "Si", "C", "Si", "C", "Si", "C", "Si", "C", "Si", "C", "Si", "C", "Si", "C", "Si", "C", "Si", "C", "Si", "C", "Si", "C", "Si", "C", "C", "Si", "C", "Si", "Si", "C", "Si", "Si", "C", "C", "Si", "Si", "C", "Si", "C", "C", "C", "Si", "C", "Si", "Fe", "Fe", "Fe", "Fe", "Fe", "Fe", "Fe", "Si", "Si", "Si", "Si", "Si", "Si", "Si", "Si", "Si", "Si", "Fe", "Fe", "Fe", "Fe", "Fe", "Si", "Si", "Si", "Si", "Si", "Si", "Si", "Si", "Si", "Si", "Fe", "Fe", "Fe", "Fe", "Fe", "Si", "Si", "Si", "Si", "Si", "Si", "Si", "Si", "Si", "Si", "Fe", "Fe", "Fe", "Fe", "Fe", "Si", "Si", "Si", "Si", "Si", "Si", "Si", "Si", "Si", "Si"], "cartesian_positions_angstrom": [[-5.764, -1.059, -14.58], [-5.139, -3.706, -14.532], [-0.854, -0.187, -14.493], [-4.509, -6.284, -14.483], [-6.356, 1.591, -14.482], [-3.488, -4.656, -13.167], [-7.383, 0.009, -13.175], [-6.698, -2.784, -13.188], [-4.197, -1.993, -13.166], [-2.9, -7.428, -13.12], [-1.86, -1.781, -13.169], [-2.54, 1.005, -13.048], [-4.839, 0.569, -13.02], [-6.1, -5.301, -12.812], [-5.44, 3.172, -12.829], [-5.941, -1.106, -11.955], [-4.99, -3.651, -11.849], [-1.131, -0.146, -11.775], [-4.138, -6.279, -11.698], [-6.502, 1.524, -11.698], [-7.901, -1.977, -11.209], [-2.947, -2.209, -11.189], [-4.591, -7.592, -10.131], [-3.112, 0.002, -10.13], [-1.591, -3.27, -10.065], [-4.694, 1.047, -10.032], [-3.114, -4.488, -10.02], [-4.47, -3.219, -9.987], [-6.11, -4.224, -9.977], [-6.178, -0.07, -9.978], [-9.205, -4.332, -9.903], [-7.696, -3.274, -9.895], [-4.621, 2.164, -8.543], [-4.605, -6.57, -8.537], [-6.134, -5.446, -8.546], [-1.565, -2.179, -8.505], [-3.076, -1.048, -8.475], [-4.606, -2.134, -8.474], [-6.164, 3.234, -8.456], [-3.076, -5.484, -8.419], [-6.182, -1.105, -8.409], [-7.698, -2.19, -8.363], [-4.615, -7.617, -6.948], [-4.608, 1.107, -6.946], [-4.621, -3.255, -6.939], [-1.551, -3.263, -6.94], [-6.145, -4.365, -6.942], [-3.077, 0.018, -6.934], [-3.088, -4.35, -6.922], [-3.088, -8.725, -6.915], [-6.154, 0.023, -6.917], [-7.696, -3.3, -6.884], [-4.617, -2.171, -5.39], [-6.152, -5.449, -5.398], [-4.619, 2.178, -5.397], [-6.157, -1.083, -5.384], [-1.548, -2.179, -5.394], [-3.076, -5.443, -5.384], [-4.613, -6.532, -5.398], [-3.079, -1.082, -5.392], [-7.694, -2.177, -5.372], [-6.166, 3.259, -5.38], [-3.079, 0.0, -3.848], [-4.618, -3.265, -3.848], [-6.157, -4.354, -3.848], [-4.618, 1.088, -3.848], [0.0, 0.0, -3.848], [-1.539, -3.265, -3.848], [-3.079, -4.354, -3.848], [-1.539, 1.088, -3.848], [-6.157, 0.0, -3.848], [-7.696, -3.265, -3.848], [-4.618, -6.531, -2.309], [-3.079, -1.088, -2.309], [-4.618, -2.177, -2.309], [-6.157, -5.442, -2.309], [-7.696, -2.177, -2.309], [-6.157, 3.265, -2.309], [-1.539, -2.177, -2.309], [-3.079, -5.442, -2.309], [-4.618, 2.177, -2.309], [-6.157, -1.088, -2.309], [-3.079, -4.354, -0.77], [-1.539, 1.088, -0.77], [-3.079, 0.0, -0.77], [-4.618, -3.265, -0.77], [-6.157, 0.0, -0.77], [-7.696, -3.265, -0.77], [0.0, 0.0, -0.77], [-1.539, -3.265, -0.77], [-6.157, -4.354, -0.77], [-4.618, 1.088, -0.77], [-1.539, -2.177, 0.77], [-3.079, -5.442, 0.77], [-4.618, -6.531, 0.77], [-3.079, -1.088, 0.77], [-4.618, 2.177, 0.77], [-6.157, -1.088, 0.77], [-7.696, -2.177, 0.77], [-6.157, 3.265, 0.77], [-4.618, -2.177, 0.77], [-6.157, -5.442, 0.77], [0.0, 0.0, 2.309], [-1.539, -3.265, 2.309], [-3.079, -4.354, 2.309], [-1.539, 1.088, 2.309], [-6.157, -4.354, 2.309], [-4.618, 1.088, 2.309], [-6.157, 0.0, 2.309], [-7.696, -3.265, 2.309], [-3.079, 0.0, 2.309], [-4.618, -3.265, 2.309], [-7.696, -2.177, 3.848], [-6.157, 3.265, 3.848], [-1.539, -2.177, 3.848], [-3.079, -5.442, 3.848], [-4.618, -2.177, 3.848], [-6.157, -5.442, 3.848], [-4.618, 2.177, 3.848], [-6.157, -1.088, 3.848], [-4.618, -6.531, 3.848], [-3.079, -1.088, 3.848], [-6.163, -0.003, 5.409], [-7.693, -3.259, 5.411], [0.013, 0.011, 5.396], [-1.542, -3.275, 5.399], [-3.083, 0.029, 5.346], [-4.626, -3.286, 5.367], [-6.16, -4.359, 5.372], [-4.627, 1.092, 5.383], [-3.08, -4.364, 5.399], [-1.522, 1.098, 5.399], [-3.121, -1.108, 6.787], [-1.569, -2.118, 6.878], [-6.139, -5.466, 6.893], [-4.634, -2.181, 6.886], [-4.589, 2.149, 6.944], [-6.176, -1.09, 6.947], [-4.609, -6.537, 6.987], [-7.683, -2.199, 6.997], [-3.047, -5.425, 6.993], [-6.143, 3.248, 6.954], [-6.074, -4.306, 8.334], [-3.045, -0.15, 8.347], [-4.607, -3.22, 8.43], [-3.055, -4.197, 8.44], [-1.609, 1.032, 8.446], [-4.546, 1.028, 8.491], [-7.69, -3.333, 8.532], [-3.13, -8.698, 8.542], [-1.688, -2.679, 8.668], [-5.976, -0.353, 8.701], [-6.012, 2.044, 9.283], [-4.901, -1.936, 9.983], [-2.295, -1.47, 10.107], [-1.633, -3.934, 10.088], [-3.138, 1.27, 10.098], [-7.226, -4.767, 10.128], [-7.563, -2.259, 10.145], [-5.307, -5.738, 11.183], [-2.946, -5.446, 11.272], [-5.945, -3.3, 11.342], [-3.986, -0.408, 11.341], [-3.42, -2.959, 11.357], [-6.398, -0.78, 11.388], [-4.756, 2.243, 11.444], [-1.551, 0.272, 11.38], [-6.964, 1.98, 11.548], [-8.557, -3.694, 11.56], [-3.145, 1.271, 12.796], [-1.917, -3.979, 12.81], [-6.831, -4.819, 12.82], [-2.481, -1.352, 12.849], [-7.447, -2.197, 12.867], [-4.135, -0.334, 14.111], [-4.756, 2.288, 14.126], [-3.53, -2.939, 14.112], [-8.46, -3.805, 14.162], [-2.921, -5.553, 14.129], [-6.416, -0.618, 14.134], [-0.876, -2.373, 14.148], [-5.811, -3.223, 14.114], [-1.501, 0.261, 14.125], [-5.2, -5.846, 14.087], [-1.898, -3.956, 15.493], [-2.516, -1.343, 15.513], [-7.434, -2.212, 15.519], [-3.134, 1.271, 15.492], [-6.82, -4.823, 15.5], [-4.142, -0.326, 16.838], [-4.76, 2.283, 16.841], [-3.526, -2.938, 16.838], [-8.454, -3.81, 16.851], [-2.913, -5.552, 16.837], [-6.424, -0.615, 16.844], [-0.882, -2.352, 16.847], [-5.806, -3.23, 16.838], [-1.5, 0.26, 16.846], [-5.194, -5.844, 16.829], [-1.897, -3.95, 18.16], [-2.512, -1.331, 18.195], [-7.437, -2.22, 18.18], [-3.133, 1.273, 18.187], [-6.827, -4.831, 18.186], [-4.149, -0.327, 19.559], [-4.76, 2.291, 19.571], [-3.523, -2.925, 19.536], [-8.45, -3.823, 19.573], [-2.914, -5.562, 19.53], [-6.423, -0.63, 19.551], [-0.879, -2.343, 19.56], [-5.797, -3.236, 19.533], [-1.497, 0.272, 19.587], [-5.196, -5.841, 19.556]]}}], "notes_on_the_results": {"notes": ["at electron barriers under 0.02 eV the Fermi level is inside r²SCAN's own conduction band, whose electrons may hold the barrier up", "the search could add or remove atoms at the chemical potentials given, as if from a reservoir, and the interface energy includes what that gained; had the two crystals been their only source, with pure elements left over, the same cells would give 2.79 J/m², or less if those elements reacted in turn"]}, "run_times": ["structure search with the learned potential PET-MAD, 4 runs (134 to 214 atoms): 676 to 1,007 s each on 16 vCPUs (AMD EPYC).", "r²SCAN relaxation in our DFT code, 2 runs (138 to 214 atoms): 281 to 552 s each on 16 vCPUs (Intel Xeon).", "r²SCAN single point in our DFT code (138 atoms): 720 s on 16 vCPUs (Intel Xeon).", "r²SCAN single point in our DFT code (214 atoms): 306 s on 16 vCPUs (Intel Xeon)."]}